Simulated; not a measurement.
{"material": "amorphous Ni₆₇Si₃₃", "nominal_atomic_percent": {"Ni": 67, "Si": 33}, "how_its_cells_were_made": "The learned potential PET-MAD-S 1.6 cooled 6 melts of about 100 atoms (starting temperature 1600 to 1800 K) at 18 to 19 K/ps, with its pressure corrected to DFT's, to 45% of their starting temperature, and then to 300 K in a few ps. VASP, in r²SCAN at one k-point, without spin, then relaxed each glass's atoms and volume at 0 K. So fast a quench leaves more disorder than a real glass has, and the composition may really crystallise or unmix.", "cell": "Number 6 of 6. One cell's values scatter about the glass's.", "atoms_in_the_cell": {"Ni": 67, "Si": 33}, "structure": {"method": "A learned potential's quench, relaxed in r²SCAN by VASP.", "cubic_cell_side_angstrom": 10.314, "positions_angstrom": {"Ni": [[8.13, 7.14, 3.18], [9.32, 3.69, 2.45], [5.14, 6.55, 7.78], [7.15, 1.48, 9.79], [0.35, 4.31, 0.34], [2.54, 5.52, 1.0], [8.24, 5.02, 4.72], [6.49, 5.41, 9.56], [5.62, 2.02, 7.88], [6.16, 8.04, 9.45], [2.23, 8.16, 0.55], [1.57, 8.66, 8.15], [1.62, 3.5, 2.41], [5.41, 2.0, 1.38], [10.02, 0.35, 8.29], [2.74, 1.32, 1.38], [9.49, 2.52, 9.35], [7.67, 5.61, 7.33], [0.84, 10.0, 1.74], [6.05, 0.57, 5.91], [7.97, 9.59, 8.99], [8.79, 7.27, 5.86], [5.65, 6.74, 3.68], [0.06, 6.11, 7.93], [5.11, 8.91, 6.98], [4.2, 5.51, 5.64], [7.59, 3.6, 0.71], [3.93, 3.07, 3.13], [5.86, 4.36, 4.14], [1.08, 7.62, 6.01], [7.15, 2.87, 5.97], [8.52, 9.63, 2.46], [8.47, 7.05, 9.17], [1.84, 1.58, 5.68], [0.44, 3.47, 4.66], [1.09, 9.6, 4.21], [10.23, 8.79, 9.94], [3.87, 0.99, 4.52], [1.67, 2.39, 9.68], [6.57, 9.91, 0.81], [9.93, 1.3, 3.22], [9.14, 0.5, 0.5], [5.16, 4.71, 1.43], [2.02, 5.32, 6.72], [2.59, 6.61, 8.91], [0.07, 7.15, 3.96], [3.21, 9.64, 2.86], [2.96, 3.04, 7.55], [7.73, 0.79, 4.23], [1.86, 5.51, 4.14], [7.46, 3.44, 8.35], [6.85, 8.59, 4.95], [2.87, 9.48, 6.02], [5.59, 0.2, 2.95], [3.25, 7.51, 4.5], [9.42, 3.88, 6.89], [8.35, 9.74, 6.5], [10.17, 7.73, 1.7], [9.58, 1.51, 5.98], [4.07, 7.39, 2.0], [3.98, 1.35, 9.56], [4.05, 4.64, 9.24], [4.66, 2.95, 5.79], [2.14, 0.67, 7.94], [8.78, 5.82, 1.02], [6.45, 6.79, 1.24], [3.83, 8.94, 9.16]], "Si": [[1.82, 10.23, 9.98], [6.42, 8.52, 2.63], [0.62, 6.61, 10.17], [8.63, 2.83, 4.38], [4.01, 0.93, 6.86], [7.67, 1.51, 1.93], [5.88, 2.14, 4.04], [0.0, 5.56, 5.62], [5.72, 10.22, 8.84], [8.15, 8.25, 0.69], [5.59, 4.36, 7.33], [3.4, 3.34, 0.77], [0.7, 2.44, 7.54], [4.29, 9.99, 0.9], [0.39, 5.5, 2.36], [4.47, 6.71, 10.2], [8.92, 4.8, 9.24], [7.29, 4.99, 2.53], [9.67, 8.33, 7.75], [5.66, 3.23, 9.83], [1.75, 4.53, 8.87], [1.87, 7.8, 2.76], [6.48, 6.26, 5.6], [4.74, 9.17, 4.62], [7.13, 7.94, 7.39], [0.28, 2.07, 1.15], [1.89, 1.37, 3.43], [2.7, 3.66, 5.12], [3.9, 5.4, 3.24], [0.65, 9.96, 6.37], [3.23, 7.39, 6.87], [7.94, 1.35, 7.64], [9.21, 9.11, 4.49]]}}, "density": {"method": "The volume that VASP's r²SCAN gave after the learned potential's quench.", "known_error": "Against 31 measured amorphous metals it was 3% high on average, and its root-mean-square error in a change was 9%.", "g_per_cm3": 7.35}, "resistivity": {"method": "Calculated by the Kubo–Greenwood formula, in r²SCAN without spin, by our plane-wave PAW DFT code, at 500 eV on a shifted 3×3×3 mesh. The formula's delta function is broadened to a half-width of 0.1 eV at 1/e of its height. The conductivity is averaged over the axes. The structure is VASP's relaxed one, with no thermal motion, so the temperature enters only by the Fermi function. Spin–orbit coupling, localisation beyond the cell, and a real sample's impurities, voids and surfaces are left out.", "known_error": "It narrowly missed our bar on 93 measured amorphous metals with under 40% of Mn, Fe and Co. It was about 10% low on average, and the root-mean-square error of the logarithm was 26% (32% among films), against 53% for one constant. By a split made afterwards, the 71 that are based on transition metals give 21% against 28%, with 83% of clearly different pairs in the right order, where our bar is 85%. All ten that measure over 300 µΩ cm came out at 0.4 to 0.7 of that. Only one of the 93 held nitrogen, and none was a boride or phosphide of an early transition metal.", "at_300_k_microohm_cm": 132.0, "at_other_broadenings_microohm_cm": {"0.05 eV": 128.0, "0.2 eV": 137.0, "0.4 eV": 151.0}, "notes_on_the_results": {"cautions": ["Among the checked alloys that were calculated at 100 to 200 µΩ cm, one constant did as well as this method (22%), so a small difference from another such alloy may not be real."]}}, "density_of_states": {"method": "Our sums over the same levels, in r²SCAN without spin, by our plane-wave PAW DFT code, each broadened by exp(−x²/s²) with s = 0.15 eV, and counting both spins.", "known_error": "It wasn't checked against measurements. A measured Sommerfeld coefficient is larger than the bare one, by the electrons' coupling to vibrations and spins.", "at_the_fermi_level_per_ev_and_atom": 0.49}, "run_times": ["r²SCAN ground state and Kubo–Greenwood sums in our DFT code (100 atoms): 164 s on 16 vCPUs (AMD EPYC)."]}